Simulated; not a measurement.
{"material": "AlN with Lu on 16.7% of the cation sites, as a (0001) film at 0% biaxial strain", "wanted": "its permittivity, stiffness and piezoelectric constants", "series": ["AlN with 8 X on cation sites, in a cell of 48 formula units, as a film at 0% strain: the element X changes", "AlN with n Lu on cation sites, in a cell of 48 formula units, as a film at 0% strain: the number n changes", "AlN with 8 Lu on cation sites, in a cell of 48 formula units, as a film: the strain changes"], "method": "Plane-wave PAW DFT in our DFT code, at 0 K, in a neutral periodic cell of 48 formula units, Al40Lu8N48, with a smooth cutoff centred at 570 eV (510 in HSE06). Structures were searched with the learned potential PET-MAD, and relaxed on the forces of r²SCAN+rVV10. The cations are in one fixed quasi-random arrangement. The film is a bulk cell with no surfaces, whose plane is held at this strain from the same composition's stress-free wurtzite phase (positive is tensile). Its height is free. Values in r²SCAN, PBEsol and LDA are each relaxed again in that functional, on its own lattice. Gaps are between the last filled and the first empty level on four k-points that include Γ, after a search for lower electronic states, and HSE06's are on the r²SCAN+rVV10 structures. Optical permittivities and Born charges are by perturbation theory, on k-points that our DFT code refines. The ions' harmonic response, the stiffness and the Berry phases are by finite differences on the k-point (¼, ¼, ¼).", "definitions": "Permittivities are relative and at fixed strain, stiffnesses are at fixed field, and piezoelectric constants are the proper ones. All are those of one domain, with no part from moving walls, hopping defects or a change of phase. Axis 3 is c, from a cation to the anion that it bonds along c, and the tensors are averaged about it. d33f = e33/C33 and e31f = e31 − e33·C13/C33 are a clamped film's, kt² = e33²/(e33² + ε₀·ε33·C33), and the sound speed is the longitudinal one at open circuit. Stiffnesses are the slopes of the stress in the strained state, and C13 is that of σ3. The effective polar frequency is that at which one vibration with all the Born charges' strength would give the ions' part of the permittivity. The shifts are means along axis 3, for a field or a strain along it, and linearity is tested only there. Coordinations are Hoppe's effective ones.", "known_errors": ["Mean errors of r²SCAN+rVV10 against measurements at room temperature, with marks that were set beforehand: undoped wurtzites' stiffness, 5% on 15 values (mark 10%); undoped wurtzites' piezoelectric constants, 17% on 6 values (mark 20%); undoped wurtzites' static permittivity, 8% on 5 values (mark 15%); AlScN's stiffness, 5% on 14 values (mark 10%) and 8% on 6 changes with doping (mark 50%); AlScN's piezoelectric constants e, 10% on 11 values (mark 20%) and 22% on 2 changes with doping (mark 50%); AlScN's piezoelectric constants d, 13% on 7 values (mark 30%); d33 in wurtzite alloys other than AlScN, 57% on 4 values (mark 30%), which misses; their gain in d33, 37% on 6 changes with doping (mark 50%); AlN alloys' coupling, 36% on 7 values (mark 30%) and 65% on 2 changes with doping (mark 50%), which misses; AlN alloys' sound speed, 6% on 5 values (mark 7%) and 20% on 3 changes with doping (mark 50%); AlN alloys' static permittivity, 19% on 8 values (mark 20%); wurtzites' optical permittivity, 12% on 11 values (mark 10%) and 37% on 5 changes with doping (mark 50%), which misses.", "For AlN and its alloys alone, the sizes were off by these amounts: static permittivity −35 to +15% (9 values); constants e −13 to +24% (14 values); constants d −22 to +28% (9 values); coupling −4 to +94% (7 values); stiffness −16 to +14% (19 values); optical permittivity −6 to −3% (3 values).", "Most alloys' measured values are films' or resonators', and laboratories differ by up to about half, so that error may not all be the method's. Strained films, GaN's piezoelectric constants and hosts other than AlN, GaN and ZnO weren't checked against measurements.", "Against denser k-meshes, in three alloys, the semilocal permittivities, stiffnesses and e33 moved by 0.2% at most, and the shears' e by under 2%.", "In 8 polar cells VASP, along our DFT code's patterns of shifts, differed on average by 12.6% in the ions' part of ε33, 1.2% in e33 and 0.3% in C33.", "In 12 nitride alloys, the standard deviation between two or three quasi-random arrangements was 0 to 8% in e33, 1 to 12% in d33f and 0 to 5% in ε33."], "phases": {"wurtzite": {"static_permittivity_33": {"r²SCAN+rVV10": 10.68, "r²SCAN": 10.72, "PBEsol": 11.38, "LDA": 11.11}, "static_permittivity_11": {"r²SCAN+rVV10": 8.59, "r²SCAN": 8.61, "PBEsol": 9.11, "LDA": 8.92}, "optical_permittivity_33": {"r²SCAN+rVV10": 4.81, "r²SCAN": 4.79, "PBEsol": 5.26, "LDA": 5.18}, "optical_permittivity_11": {"r²SCAN+rVV10": 4.63, "r²SCAN": 4.61, "PBEsol": 5.04, "LDA": 4.97}, "e33_C_per_m2": {"r²SCAN+rVV10": 1.85, "r²SCAN": 1.8, "PBEsol": 1.93, "LDA": 2.01}, "e31_C_per_m2": {"r²SCAN+rVV10": -0.7, "r²SCAN": -0.67, "PBEsol": -0.72, "LDA": -0.75}, "e15_C_per_m2": {"r²SCAN+rVV10": -0.32, "r²SCAN": -0.3, "PBEsol": -0.33, "LDA": -0.35}, "d33f_pm_per_V": {"r²SCAN+rVV10": 6.37, "r²SCAN": 6.18, "PBEsol": 7.26, "LDA": 7.25}, "e31f_C_per_m2": {"r²SCAN+rVV10": -1.48, "r²SCAN": -1.41, "PBEsol": -1.59, "LDA": -1.68}, "thickness_coupling_kt2_percent": {"r²SCAN+rVV10": 11.1, "r²SCAN": 10.5, "PBEsol": 12.2, "LDA": 12.9}, "C33_GPa": {"r²SCAN+rVV10": 291, "r²SCAN": 291, "PBEsol": 266, "LDA": 277}, "C11_GPa": {"r²SCAN+rVV10": 335, "r²SCAN": 334, "PBEsol": 314, "LDA": 329}, "C12_GPa": {"r²SCAN+rVV10": 142, "r²SCAN": 139, "PBEsol": 138, "LDA": 146}, "C13_GPa": {"r²SCAN+rVV10": 122, "r²SCAN": 120, "PBEsol": 120, "LDA": 128}, "C44_GPa": {"r²SCAN+rVV10": 103, "r²SCAN": 104, "PBEsol": 95, "LDA": 99}, "sound_speed_along_c_km_per_s": {"r²SCAN+rVV10": 8.21, "r²SCAN": 8.2, "PBEsol": 7.92, "LDA": 8.02}, "gap_eV": {"r²SCAN+rVV10": 4.15, "r²SCAN": 4.17, "PBEsol": 3.51, "LDA": 3.75, "HSE06": 4.92}, "lattice_constants_A": {"r²SCAN+rVV10": [3.207, 5.047], "r²SCAN": [3.211, 5.056], "PBEsol": [3.214, 5.048], "LDA": [3.189, 5.004]}, "what_explains_them_in_r²SCAN+rVV10": {"c_over_a": 1.574, "mean_u": 0.3865, "least_and_most_buckling_of_a_column_A": [0.27, 0.67], "volume_per_cation_site_A3": 22.48, "density_g_per_cm3": 4.85, "by_element": {"Al": {"coordination": 4.0, "bond_A": 1.904, "bader_charge_e": 2.49, "born_charge_11_33_e": [2.58, 2.71], "shift_against_N_pm_per_MV_per_cm": 0.23, "shift_against_N_pm_per_percent_of_strain": 0.89}, "Lu": {"coordination": 4.0, "bond_A": 2.15, "bader_charge_e": 1.93, "born_charge_11_33_e": [2.84, 3.16], "shift_against_N_pm_per_MV_per_cm": 0.37, "shift_against_N_pm_per_percent_of_strain": 2.43}, "N": {"coordination": 3.8, "bond_A": 1.922, "bader_charge_e": -2.4, "born_charge_11_33_e": [-2.63, -2.79]}}, "mean_stress_in_the_plane_GPa": 0.0, "effective_polar_frequency_11_33_per_cm": [626, 544], "ions'_part_of_the_permittivity_33": {"linear": 5.87, "between fields of ±1 MV/cm": 5.87}, "with_the_ions_clamped": {"e33_C_per_m2": -0.47, "C33_GPa": 415}, "ions'_part_of_e33_C_per_m2": {"linear": 2.32, "between strains of ±0.5%": 2.32}}}}, "changes": {"from": "AlN with Lu on 16.7% of the cation sites, stress-free", "the wurtzite phase's static permittivity along c": {"r²SCAN+rVV10": 0.0, "r²SCAN": 0.0, "PBEsol": 0.0, "LDA": 0.0, "methods_agree_on_the_sign": "too close to tell"}, "the wurtzite phase's e33, in C/m²": {"r²SCAN+rVV10": 0.0, "r²SCAN": 0.01, "PBEsol": 0.0, "LDA": 0.0, "methods_agree_on_the_sign": "too close to tell"}, "the wurtzite phase's d33 with its plane clamped, in pm/V": {"r²SCAN+rVV10": 0.0, "r²SCAN": 0.01, "PBEsol": 0.01, "LDA": 0.02, "methods_agree_on_the_sign": "too close to tell"}, "the wurtzite phase's thickness coupling kt², in %": {"r²SCAN+rVV10": 0.0, "r²SCAN": 0.1, "PBEsol": 0.0, "LDA": 0.0, "methods_agree_on_the_sign": "too close to tell"}, "the wurtzite phase's C33, in GPa": {"r²SCAN+rVV10": 0, "r²SCAN": 0, "PBEsol": 0, "LDA": 0, "methods_agree_on_the_sign": "too close to tell"}}, "r²SCAN+rVV10_structure_of_the_wurtzite_phase": {"cell_A": [[9.621, 0.0, 0.0], [0.0, 11.11, 0.0], [0.0, 0.0, 10.093]], "fractional_positions": {"Al": "0.0024 0.0006 0.0001; 0.1630 0.2472 0.9987; 0.9980 0.1622 0.2491; 0.1609 0.4087 0.2473; 0.9934 0.0003 0.5009; 0.1569 0.2505 0.4992; 0.9975 0.1662 0.7498; 0.1608 0.4100 0.7534; 0.0076 0.5038 0.9961; 0.1584 0.7549 0.0028; 0.0035 0.6736 0.2502; 0.1572 0.9232 0.2477; 0.9948 0.4995 0.5068; 0.1546 0.7567 0.5016; 0.9961 0.6680 0.7500; 0.1579 0.9214 0.7542; 0.3285 0.9993 0.0023; 0.4993 0.2508 0.0052; 0.3294 0.1731 0.2459; 0.5065 0.4026 0.2510; 0.5055 0.2442 0.4955; 0.3293 0.1602 0.7532; 0.3301 0.4905 0.0128; 0.4983 0.7528 0.9984; 0.5045 0.9254 0.2537; 0.5094 0.7546 0.5085; 0.4993 0.9194 0.7503; 0.8342 0.2508 0.9952; 0.6704 0.1610 0.2551; 0.6746 0.9978 0.5031; 0.8338 0.2495 0.5055; 0.6685 0.1648 0.7451; 0.8396 0.4184 0.7538; 0.6648 0.4994 0.9979; 0.8436 0.7503 0.9974; 0.8395 0.9195 0.2543; 0.6765 0.5004 0.5100; 0.8354 0.7496 0.5061; 0.6758 0.6722 0.7531; 0.8407 0.9149 0.7476", "Lu": "0.3305 0.0030 0.4907; 0.5036 0.4054 0.7470; 0.3287 0.6719 0.2375; 0.3293 0.4938 0.4809; 0.3275 0.6709 0.7505; 0.6690 0.0012 0.9926; 0.8418 0.4137 0.2456; 0.6695 0.6722 0.2463", "N": "0.9978 0.0039 0.1888; 0.1590 0.2463 0.1870; 0.9952 0.1638 0.4411; 0.1358 0.4066 0.4326; 0.9979 0.0048 0.6899; 0.1635 0.2456 0.6919; 0.9985 0.1654 0.9386; 0.1666 0.4119 0.9434; 0.0233 0.5151 0.1817; 0.1485 0.7671 0.1865; 0.9971 0.6635 0.4420; 0.1431 0.9133 0.4335; 0.0026 0.5006 0.6970; 0.1431 0.7637 0.6885; 0.0035 0.6656 0.9372; 0.1651 0.9188 0.9440; 0.3308 0.0046 0.2005; 0.5043 0.2397 0.1933; 0.3292 0.1916 0.4321; 0.5274 0.4064 0.4439; 0.3271 0.9959 0.7043; 0.4968 0.2216 0.6806; 0.3326 0.1667 0.9452; 0.4954 0.4160 0.9585; 0.3348 0.4745 0.2072; 0.5011 0.7751 0.1799; 0.3325 0.6894 0.4600; 0.5205 0.9121 0.4408; 0.3163 0.4885 0.6910; 0.5190 0.7591 0.6948; 0.3284 0.6611 0.9739; 0.4807 0.9107 0.9354; 0.6718 0.9996 0.2061; 0.8327 0.2305 0.1829; 0.6724 0.1626 0.4450; 0.8342 0.4151 0.4600; 0.6722 0.9983 0.6993; 0.8335 0.2516 0.6947; 0.6643 0.1878 0.9307; 0.8383 0.4194 0.9480; 0.6528 0.4911 0.1819; 0.8523 0.7617 0.1846; 0.6698 0.6647 0.4599; 0.8347 0.9134 0.4456; 0.6850 0.5096 0.6984; 0.8368 0.7517 0.6937; 0.6692 0.6693 0.9474; 0.8542 0.9086 0.9333"}}, "run_times": ["one phase's search with PET-MAD, and its r²SCAN+rVV10 relaxations in our DFT code (96 atoms): 242 s on 4 vCPUs (AMD EPYC).", "one phase's search with PET-MAD, and its r²SCAN+rVV10 relaxations in our DFT code (96 atoms): 133 s on 8 vCPUs (AMD EPYC).", "one phase's r²SCAN+rVV10 relaxations in our DFT code as a clamped film, with starts and steps from PET-MAD (96 atoms): 128 s on 8 vCPUs (AMD EPYC 9755).", "r²SCAN+rVV10 relaxations and responses to fields and strains, for 1 phase, in our DFT code (96 atoms): 1,654 s on 16 vCPUs (AMD EPYC).", "the phases relaxed again in r²SCAN, in our DFT code, with steps from PET-MAD (96 atoms): 75 s on 8 vCPUs (Intel Xeon).", "r²SCAN relaxations and responses to fields and strains, for 1 phase, in our DFT code (96 atoms): 969 s on 16 vCPUs (Intel Xeon).", "the phases relaxed again in PBEsol, in our DFT code, with steps from PET-MAD (96 atoms): 43 s on 8 vCPUs (AMD EPYC).", "PBEsol relaxations and responses to fields and strains, for 1 phase, in our DFT code (96 atoms): 703 s on 16 vCPUs (Intel Xeon).", "the phases relaxed again in LDA, in our DFT code, with steps from PET-MAD (96 atoms): 149 s on 8 vCPUs (Intel Xeon).", "LDA relaxations and responses to fields and strains, for 1 phase, in our DFT code (96 atoms): 599 s on 16 vCPUs (AMD EPYC).", "HSE06 single points in our DFT code, with a search for lower electronic states (96 atoms): 162 s on 16 vCPUs (AMD EPYC)."]}